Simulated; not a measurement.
{"formula": "Hg2As3Br", "space_group": "C2/c", "property": "lattice thermal conductivity", "of": {"temperature_K": 600}, "method": {"name": "the phonons' Boltzmann equation with three-phonon, four-phonon and isotope scattering, and wave-like tunnelling between branches, on forces from r²SCAN+rVV10", "program": "The DFT code, phono3py 4.13 and FourPhonon 1.3, with our own scripts for the force constants", "known_error": "In our test of r²SCAN near 300 K on 7 crystals with such strongly damped phonons, it was typically a factor of 1.4 from the measured value, and mostly too low."}, "notes": ["The crystal is taken as perfectly ordered, and any mixing of its elements on one kind of site, as in a solid solution, would usually lower the conductivity, and greatly if their masses differ widely.", "The conductivity is a mean over directions, for the perfect lattice as it is at 0 K, whether or not that survives to this temperature.", "The force constants were fitted to the forces in 118 randomly displaced supercells, with Born charges found by perturbation theory with r²SCAN.", "The strongest bonds set the cubic forces' share, which says little of a loosely held atom.", "The carriers' medians are weighted by the heat that each mode carries, and that of the free path needn't be the product of the other two. These medians follow whichever modes still carry the heat, so more scattering can raise them.", "The carriers' speed along a direction is only its part that way, and the figures that name no direction are of the mean.", "Branches are counted from the lowest at each wavevector.", "The phonons' mesh has 686 wavevectors, and a listed mode's share of the heat is that of all its equivalent wavevectors together. The modes nearest Γ also stand for the longer waves that the mesh misses, so their shares, and those of the lowest frequencies, depend on the mesh. The four-phonon rates are sampled at random, so the lifetime and share of a mode that is scattered mostly that way can be far off.", "Tunnelling between branches is in the conductivity, and is left out of the shares of the heat and of the medians.", "An element's sites are numbered in the order in which the structure lists them.", "Wavevectors q are in the reciprocal axes of the conventional cell.", "The values leave out spin–orbit coupling.", "The remaining notes are on the crystal's structure and ground state.", "Without spin–orbit coupling, a narrow gap in r²SCAN+rVV10 of a compound of Sb, Te, Hg or Tl can be too wide as well as too narrow."], "caution": "Some of these results are doubtful; see the notes after them.", "values": {"conductivity_W_per_m_K": 0.5, "conductivity_by_axis_W_per_m_K": {"a": 0.6, "b": 0.48, "c": 0.47}, "principal_conductivities_W_per_m_K": [0.3, 0.48, 0.7], "isotopically_pure_conductivity_W_per_m_K": 0.5, "conductivity_in_100_nm_grains_W_per_m_K": 0.44, "conductivity_by_axis_within_one_100_nm_grain_W_per_m_K": {"a": 0.54, "b": 0.44, "c": 0.4}, "frequency_below_which_heat_is_carried_in_100_nm_grains_cm-1": {"50%": 32, "90%": 183}, "percent_of_heat_by_the_lowest_three_branches_in_100_nm_grains": 50, "lattice_thermal_diffusivity_mm2_per_s": 0.31, "isochoric_heat_capacity_MJ_per_m3_K": 1.61, "heat_carriers": {"median_free_path_nm": 5.7, "median_speed_km_per_s": 1.3, "median_lifetime_ps": 4.2, "percent_of_heat_capacity_that_carries_half_the_heat": 0.88}, "heat_carriers_along_the_best_direction": {"median_speed_km_per_s": 1.1, "median_lifetime_ps": 3.2, "percent_of_heat_capacity_that_carries_half_the_heat": 0.69}, "heat_carriers_along_the_worst_direction": {"median_speed_km_per_s": 0.9, "median_lifetime_ps": 9.6, "percent_of_heat_capacity_that_carries_half_the_heat": 0.22}, "frequency_below_which_heat_is_carried_cm-1": {"50%": 24, "90%": 170}, "percent_of_heat_by_frequency_cm-1": {"0 to 20": 41, "20 to 40": 20, "40 to 60": 12, "60 to 80": 9, "80 to 100": 3, "100 to 120": 1, "120 to 140": 0, "140 to 160": 3, "160 to 180": 3, "180 to 200": 5, "over 200": 4}, "percent_of_heat_by_branch": {"1": 25, "2": 24, "3": 8, "4": 1, "5": 2, "6": 2, "7 to 36": 38}, "modes_that_carry_the_most_heat": [{"branch": 2, "at": "q = (0, 0, 1/7)", "equivalent_wavevectors": 2, "frequency_cm-1": 10, "speed_km_per_s": 1.7, "lifetime_ps": 58, "percent_of_heat": 3.7}, {"branch": 1, "at": "q = (0, 0, 1/7)", "equivalent_wavevectors": 2, "frequency_cm-1": 10, "speed_km_per_s": 1.8, "lifetime_ps": 45, "percent_of_heat": 3.1}, {"branch": 2, "at": "q = (1/7, 1/7, −1/7)", "equivalent_wavevectors": 4, "frequency_cm-1": 14, "speed_km_per_s": 1.9, "lifetime_ps": 24, "percent_of_heat": 2.8}, {"branch": 2, "at": "q = (1/7, 1/7, 0)", "equivalent_wavevectors": 4, "frequency_cm-1": 13, "speed_km_per_s": 1.6, "lifetime_ps": 28, "percent_of_heat": 2.6}, {"branch": 1, "at": "q = (0, 1/7, 0)", "equivalent_wavevectors": 2, "frequency_cm-1": 7, "speed_km_per_s": 1.4, "lifetime_ps": 55, "percent_of_heat": 1.9}, {"branch": 3, "at": "q = (0, 0, 1/7)", "equivalent_wavevectors": 2, "frequency_cm-1": 16, "speed_km_per_s": 2.6, "lifetime_ps": 12, "percent_of_heat": 1.9}, {"branch": 1, "at": "q = (1/7, 1/7, 0)", "equivalent_wavevectors": 4, "frequency_cm-1": 9, "speed_km_per_s": 1.3, "lifetime_ps": 32, "percent_of_heat": 1.9}, {"branch": 1, "at": "q = (1/7, 0, 0)", "equivalent_wavevectors": 2, "frequency_cm-1": 10, "speed_km_per_s": 1.8, "lifetime_ps": 26, "percent_of_heat": 1.7}], "heat_capacity_weighted_anharmonic_linewidth_percent_of_frequency": 7.5, "that_linewidth_without_four_phonon_scattering_percent": 3.0, "cubic_forces_at_classical_thermal_displacements_percent_of_harmonic": 24, "four_phonon_percent_of_heat_carrying_phonons_scattering": 43, "tunnelling_percent_of_conductivity": 28}, "structure": {"cell": {"a": 8.121, "b": 9.32, "c": 8.171, "beta": 99.25}, "sites": [["Hg", "8f", 0.2213, 0.1321, 0.1538], ["As", "4e", 0, 0.295, 0.25], ["As", "8f", 0.1292, 0.4387, 0.4855], ["Br", "4e", 0, 0.8653, 0.25]], "relaxed_in": "r²SCAN+rVV10", "starting_structure": "a calculated one from the Materials Project"}, "ground_state": {"method": "r²SCAN+rVV10", "program": "dft", "energy_above_hull_meV_per_atom": 0, "magnetic_order": "none"}, "notes_on_the_results": {"notes": ["The direction of the lowest principal value lies 31° from the normal to a and b.", "The conductivity would be 75% higher without four-phonon scattering, and unchanged in the relaxation-time approximation.", "Our own correction for the longest sound waves, which phono3py's mesh samples poorly, gives 10% of the conductivity.", "The grains' walls are taken to scatter every phonon. The conductivity in grains includes 0.14 W/(m K) of tunnelling, which was calculated again with the walls' scattering added to the modes' widths. The values by axis within one grain include tunnelling.", "Tunnelling isn't calculated again for the mean values without four-phonon scattering and with one isotope of each element, but is held at 0.14 W/(m K).", "By the fitted force constants, the lowest optical mode at Γ is 30 cm⁻¹, with 92% of its kinetic energy on Hg; and the lowest mode of the waves that double the cell, at the zone-boundary point q = (1, 0, 0), is 21 cm⁻¹, with 74% of its kinetic energy on Hg and 19% on As (16% on As2). Under 40 cm⁻¹ the fit can be off by tens of cm⁻¹, and can hide a weak instability. A mode can be low because its atoms are heavy, so these shares needn't show which atom is held most loosely.", "At 600 K its phonons are strongly damped. Heat then also shifts their frequencies, which is left out, and can change the value by a third or more.", "A separate calculation of its harmonic spectrum, by frozen waves, found no imaginary mode at its own wavevectors.", "The remaining notes are on the crystal's structure and ground state.", "Learned potentials relaxed some other structures of this formula and put them higher, and DFT didn't calculate them, so one may still be lower."]}, "run_times": {"this_property": ["Drawing of randomly displaced supercells: 2 s on 4 vCPUs (AMD EPYC).", "r²SCAN+rVV10 single point, 122 runs: from 9 s (36 atoms, 2×2×2 k-mesh) to 38 s (60 atoms, 2×2×2 k-mesh) on 16 vCPUs, summing to 38 min.", "r²SCAN DFPT permittivity and Born charges with their ground state (12 atoms, 75 k-points, further k-points of its own for the field's response): 1.8 min on 16 vCPUs (AMD EPYC).", "phono3py and FourPhonon, phonon Boltzmann transport with three-phonon scattering and randomly sampled four-phonon processes, after a fit of force constants to given forces (12 atoms, 686 three-phonon q-points): 7.0 min on 16 vCPUs (Intel Xeon).", "Together these used 12 vCPU-hours."]}}